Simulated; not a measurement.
{"material": "amorphous Si₇₂N₂₈ at 2.377 g/cm³", "nominal_atomic_percent": {"N": 28.0, "Si": 72.0}, "how_its_cells_were_made": "Learned potentials (NEPs) cooled 6 melts of about 100 atoms (starting temperature 3000 to 3300 K) at 5.2 to 23 K/ps, at the stated density. Of several coolings of each, the amorphous one of lowest energy was annealed by the learned potential PET-MAD. The amorphous ones were 5 from NEP89 and 1 from the NEP fitted to PBEsol. VASP, in r²SCAN+rVV10 without spin, then relaxed each glass's atoms at 0 K. Springs hindered gas molecules from forming while it was hot. The density is an input. So fast a quench leaves far more dangling bonds than a real film has, and the composition may really crystallise or unmix.", "cell": "Number 1 of 6. One cell's values scatter about the glass's.", "atoms_in_the_cell": {"N": 28, "Si": 72}, "structure": {"method": "A learned potential's quench, last relaxed in r²SCAN+rVV10 by our DFT code.", "cubic_cell_side_angstrom": 11.903, "positions_angstrom": {"N": [[10.55, 7.46, 2.89], [3.64, 8.93, 7.38], [4.0, 11.63, 2.67], [3.01, 7.21, 9.56], [5.97, 8.48, 5.85], [11.14, 9.65, 4.41], [6.59, 10.29, 3.75], [5.21, 6.65, 7.79], [2.4, 11.51, 7.23], [2.02, 9.76, 9.51], [2.39, 0.63, 9.81], [8.02, 7.0, 7.19], [10.33, 6.39, 5.47], [5.07, 11.78, 10.85], [3.22, 1.36, 5.37], [10.22, 8.66, 7.24], [4.39, 2.57, 9.66], [9.01, 9.73, 2.42], [5.95, 1.4, 1.44], [8.17, 0.54, 2.84], [3.44, 1.59, 0.31], [1.82, 10.87, 4.45], [0.94, 9.33, 6.78], [4.35, 10.66, 5.32], [5.8, 1.0, 4.22], [6.86, 10.77, 0.98], [8.6, 8.47, 4.83], [0.17, 7.73, 9.17]], "Si": [[4.6, 2.06, 4.84], [6.49, 9.24, 0.19], [0.43, 3.81, 0.67], [4.32, 8.99, 5.79], [1.55, 3.11, 7.5], [7.83, 1.27, 6.44], [1.61, 8.15, 10.08], [1.99, 5.55, 0.5], [9.86, 8.89, 3.67], [11.43, 11.76, 9.02], [4.59, 4.19, 5.61], [9.69, 1.38, 2.47], [1.34, 7.78, 0.56], [10.32, 1.09, 10.67], [2.44, 10.79, 2.74], [11.84, 8.09, 7.48], [1.86, 1.98, 1.03], [2.93, 8.58, 2.09], [10.71, 0.04, 0.8], [5.48, 10.09, 10.15], [7.73, 2.18, 8.54], [3.05, 2.99, 2.92], [11.13, 4.06, 2.78], [3.1, 7.56, 4.26], [11.75, 6.01, 6.52], [2.27, 9.9, 7.78], [2.28, 3.76, 5.13], [7.7, 10.81, 2.5], [1.44, 5.95, 4.79], [1.09, 11.67, 0.94], [11.17, 2.12, 4.25], [7.88, 10.94, 6.89], [9.8, 6.73, 11.49], [3.24, 5.69, 10.45], [4.26, 1.26, 1.8], [7.72, 10.42, 9.28], [3.9, 4.86, 1.72], [1.63, 0.84, 8.21], [4.84, 6.44, 3.17], [5.18, 11.29, 3.95], [10.88, 3.38, 10.72], [1.4, 11.19, 10.39], [10.9, 6.4, 9.45], [5.9, 3.4, 9.21], [5.19, 5.78, 11.74], [8.56, 5.93, 8.49], [0.6, 9.92, 5.16], [6.42, 6.95, 6.53], [7.07, 5.09, 10.38], [3.86, 1.16, 10.57], [4.85, 4.89, 7.78], [6.4, 0.3, 0.1], [6.28, 5.43, 4.64], [9.86, 10.24, 7.85], [9.25, 3.79, 7.59], [5.08, 7.75, 1.25], [9.07, 3.63, 1.85], [8.06, 0.67, 10.31], [4.3, 7.95, 8.64], [6.84, 1.64, 2.96], [9.29, 7.61, 6.16], [3.22, 3.81, 9.05], [9.18, 2.89, 5.35], [7.21, 9.46, 5.16], [11.46, 4.24, 8.4], [9.84, 9.78, 0.84], [8.52, 8.71, 11.05], [11.03, 7.82, 1.24], [8.97, 4.53, 11.6], [2.93, 11.67, 5.6], [7.65, 3.74, 3.71], [11.12, 6.18, 3.88]]}}, "density": {"method": "It's an input.", "g_per_cm3": 2.38}, "pressure": {"method": "The static pressure at that density, in r²SCAN+rVV10 by our DFT code.", "known_error": "It was within 1.5 GPa of VASP's in 19 films. It depends on the quench, and isn't a prediction of a deposited film's stress.", "gpa": -2.1}, "thermal_conductivity": {"method": "Calculated by the harmonic theory of Allen and Feldman, in r²SCAN+rVV10 without spin, by our plane-wave PAW DFT code. That relaxed the cell's atoms again at its volume, to 0.003 eV/Å, and found its force constants by perturbation theory, at 500 eV and the k-point (¼, ¼, ¼). They were interpolated to 4×4×4 wavevectors. The long-ranged forces of the Born charges are left out in this cell, where the filled and empty levels at that k-point, which may be a defect's, lie within 0.5 eV, and the levels there are smeared by 0.05 eV. A mode's diffusivity sums its couplings to the others by the heat flux, and we gave that sum's delta function a Gaussian's standard deviation of 1.3 meV, which is four spacings of the lower half of the modes. The modes have Bose–Einstein statistics, and the structure is frozen at every temperature. Anharmonicity, the long free paths of sound waves, any electrons' heat and a film's interfaces are left out.", "known_error": "It failed its check, and can read far too low. For 17 films of silicon nitride, silicon and carbon at room temperature, it gave a median 0.7 of the measured value, and 0.4 to 1.0 for eight in ten. It told them apart no better than one constant does. Hydrogenated silicon came out at a third of the measured value, and a bulk diamond-like carbon at under a tenth. Three carbon films read 0.8 to 1.5 at room temperature, and 0.4 to 0.9 at 100 K.", "cautions": ["Some of these results are doubtful; see the notes after them."], "at_300_k_w_per_m_k": 0.768, "along_x_y_and_z_at_300_k_w_per_m_k": [0.786, 0.731, 0.788], "by_temperature_w_per_m_k": {"100 K": 0.406, "150 K": 0.566, "200 K": 0.665, "250 K": 0.728, "300 K": 0.768, "400 K": 0.816, "500 K": 0.841, "600 K": 0.855}, "notes_on_the_results": {"cautions": ["In this cell, halving or doubling the Gaussian changes the value at 100 K by 12%."]}}, "run_times": ["r²SCAN+rVV10 relaxation, perturbation theory and Allen–Feldman sums in our DFT code (100 atoms): 699 s on 16 vCPUs (AMD EPYC)."]}